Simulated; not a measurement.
{"formula": "Ba2CuO2I", "space_group": "P2_1/m", "property": "electronic permittivity and Born charges", "method": {"name": "HSE06 perturbation theory, with the ions held, on the structure from r²SCAN+rVV10", "program": "dft", "known_error": "In our tests of HSE06 on 19 crystals without moments, the electronic permittivity was typically 2% from the measured one, and at worst 35% too low."}, "notes": ["The indices and the reflectance, at normal incidence, hold well below the gap and above the vibrations, and the polarisability is by Clausius and Mossotti's relation. A single permittivity is a mean over directions, and the single index and the reflectance follow from the mean electronic permittivity. The principal indices are listed lowest first, and the birefringence is their spread.", "Tensors have x along a and y in the plane of a and b, and a Born tensor is that of the atom at its site's listed position, with a row for each direction of the field. An element's sites are numbered in the structure's order.", "The structure's stability wasn't tested in HSE06.", "The values leave out spin–orbit coupling.", "The remaining notes are on the crystal's structure and ground state.", "r²SCAN binds monovalent Cu in oxides too weakly against divalent Cu and the metal, by about 0.1 eV for each Cu atom in our test against measurement. So it makes Cu₂O unstable against CuO and Cu, though the real one is stable.", "r²SCAN+rVV10 puts Cu's and Ag's filled d levels too high, so such a compound's gap is typically 0.8 to 1.5 eV too narrow, and can close."], "values": {"electronic_permittivity": 3.54, "refractive_index": 1.88, "principal_refractive_indices": [1.856, 1.882, 1.904], "birefringence": 0.048, "reflectance_below_the_gap": 0.093, "electronic_polarisability_Å3_per_formula_unit": 18.3, "electronic_permittivity_tensor": [[3.45, 0, 0.02], [0, 3.63, 0], [0.02, 0, 3.54]], "born_charges_e": [{"site": "Ba1", "mean": 2.62, "tensor": [[2.24, 0, -0.11], [0, 3.01, 0], [-0.14, 0, 2.59]]}, {"site": "Ba2", "mean": 2.66, "tensor": [[2.42, 0, -0.06], [0, 2.95, 0], [0.02, 0, 2.62]]}, {"site": "Ba3", "mean": 2.65, "tensor": [[2.43, 0, 0.18], [0, 2.84, 0], [0.15, 0, 2.67]]}, {"site": "Ba4", "mean": 2.6, "tensor": [[2.28, 0, 0.14], [0, 2.96, 0], [0.14, 0, 2.57]]}, {"site": "Cu1", "mean": 0.15, "tensor": [[0.85, 0, 0.89], [0, -0.59, 0], [0.97, 0, 0.19]]}, {"site": "Cu2", "mean": 0.18, "tensor": [[0.8, 0, -0.69], [0, -0.43, 0], [-0.73, 0, 0.17]]}, {"site": "O1", "mean": -2.08, "tensor": [[-2.03, 0, -0.33], [0, -2.13, 0], [-0.36, 0, -2.06]]}, {"site": "O2", "mean": -2.09, "tensor": [[-2.1, 0, -0.12], [0, -2.07, 0], [-0.16, 0, -2.1]]}, {"site": "O3", "mean": -2.09, "tensor": [[-2.09, 0, -0.09], [0, -2.15, 0], [0.1, 0, -2.01]]}, {"site": "O4", "mean": -2.07, "tensor": [[-2.05, 0, 0.13], [0, -2.07, 0], [-0.08, 0, -2.1]]}, {"site": "I1", "mean": -1.26, "tensor": [[-1.42, 0, 0.03], [0, -1.16, 0], [0.01, 0, -1.21]]}, {"site": "I2", "mean": -1.27, "tensor": [[-1.33, 0, 0.02], [0, -1.16, 0], [0.08, 0, -1.33]]}]}, "structure": {"cell": {"a": 10.955, "b": 4.388, "c": 13.924, "beta": 91.61}, "sites": [["Ba", "2e", 0.0825, 0.25, 0.4045], ["Ba", "2e", 0.202, 0.25, 0.8951], ["Ba", "2e", 0.5922, 0.25, 0.3214], ["Ba", "2e", 0.6685, 0.25, 0.8555], ["Cu", "2e", 0.1665, 0.25, 0.6538], ["Cu", "2e", 0.5668, 0.25, 0.0914], ["O", "2e", 0.0309, 0.25, 0.5811], ["O", "2e", 0.3019, 0.25, 0.7288], ["O", "2e", 0.4439, 0.25, 0.1738], ["O", "2e", 0.7109, 0.25, 0.0334], ["I", "2e", 0.0639, 0.25, 0.1428], ["I", "2e", 0.6505, 0.25, 0.5868]], "relaxed_in": "r²SCAN+rVV10", "starting_structure": "a measured one from the Crystallography Open Database"}, "ground_state": {"method": "r²SCAN+rVV10", "program": "dft", "energy_above_hull_meV_per_atom": 8, "magnetic_order": "none"}, "run_times": {"this_property": ["HSE06 single point (24 atoms, 6 k-points): 41 s on 16 vCPUs (Intel Xeon).", "HSE06 DFPT permittivity and Born charges with their ground state (24 atoms, 6 k-points, further k-points of its own for the field's response): 2.9 min on 32 vCPUs (Intel Xeon).", "Together these used 1.7 vCPU-hours."]}}